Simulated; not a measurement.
{"formula": "V3Br8", "space_group": "R-3m", "property": "electric field gradients and quadrupole couplings", "method": {"name": "r²SCAN+U+rVV10 (U = 1 eV on V)", "program": "dft", "known_error": "In our tests on 74 crystals, none a known magnet or with a U, 83 quadrupole couplings lay typically 10% from the measured ones, but small ones can be far off, and in four salts with nearly degenerate d orbitals Fe's Mössbauer splittings were mostly 1.6 to 3 times too large."}, "notes": ["The gradients are for atoms at rest. Vzz is the tensor's principal value of largest size. A coupling is the size of eQVzz/h, for the isotope's tabulated quadrupole moment Q (Stone, IAEA, INDC(NDS)-0833, 2021). A site's number counts its element's sites in the structure's order.", "The gradients are those of the magnetic state, whose order, uneven filling of the orbitals or slight distortion can give a site a gradient or an asymmetry that the structure's symmetry forbids. Where it makes a site's atoms differ, the largest is given. An NQR line leaves out the hyperfine field of that order, which would split it.", "The remaining notes are on the crystal's structure and ground state.", "r²SCAN+U+rVV10 can choose the wrong magnetic order, or give one to a crystal that really has none."], "caution": "Some of these results are doubtful; see the notes after them.", "structure": {"cell": {"a": 7.458, "c": 36.568}, "sites": [["V", "18h", 0.1666, 0.8334, 0.4164], ["Br", "6c", 0, 0, 0.2086], ["Br", "6c", 0, 0, 0.3751], ["Br", "18h", 0.1611, 0.8389, 0.5449], ["Br", "18h", 0.1616, 0.8384, 0.7111]], "relaxed_in": "r²SCAN+U+rVV10 (U = 1 eV on V)", "starting_structure": "a guess, made by putting other elements into another crystal's structure, and relaxing or resizing it with learned potentials"}, "values": {"sites": {"V": {"Vzz_1e21_V_per_m2": -3.13, "asymmetry": 0.01, "isotope": "51V", "quadrupole_coupling_size_MHz": 3.94, "highest_NQR_line_MHz": 0.843}, "Br1": {"Vzz_1e21_V_per_m2": -3.5, "asymmetry": 0.0, "Vzz_axis": "along c", "isotope": "79Br", "quadrupole_coupling_size_MHz": 26.1, "highest_NQR_line_MHz": 13.1}, "Br2": {"Vzz_1e21_V_per_m2": -3.83, "asymmetry": 0.0, "Vzz_axis": "along c", "isotope": "79Br", "quadrupole_coupling_size_MHz": 28.6, "highest_NQR_line_MHz": 14.3}, "Br3": {"Vzz_1e21_V_per_m2": -16.3, "asymmetry": 0.43, "Vzz_axis": "at 90° to its shortest bond (to V)", "isotope": "79Br", "quadrupole_coupling_size_MHz": 122, "highest_NQR_line_MHz": 62.7}, "Br4": {"Vzz_1e21_V_per_m2": -15.9, "asymmetry": 0.45, "Vzz_axis": "at 90° to its shortest bond (to V)", "isotope": "79Br", "quadrupole_coupling_size_MHz": 119, "highest_NQR_line_MHz": 61.5}}}, "ground_state": {"method": "r²SCAN+U+rVV10", "program": "dft", "energy_above_hull_meV_per_atom": 13, "magnetic_order": "ferromagnetic", "kind_of_order_is_decided_in_this_method": false}, "notes_on_the_results": {"notes": ["By Löwdin's projections, Br2's p orbital along the axis of Vzz holds 1.82 electrons, and the two across it 1.78 each on average; Br3's p orbital along the axis of Vzz holds 1.88 electrons, and the two across it 1.76 each on average; Br4's p orbital along the axis of Vzz holds 1.88 electrons, and the two across it 1.76 each on average. These counts move charge from anions to cations, so they compare only between sites with like neighbours, and to about 0.03 electron. In our tests an imbalance of under 0.2 electron followed the gradient poorly.", "At V, a coarser mesh of k-points may change the gradient by up to a quarter, or by 0.04 × 10²¹ V/m² where it is small.", "The remaining notes are on the crystal's structure and ground state.", "The magnetic order is undecided, since the lowest states are too close to rank with confidence.", "The electrons with a U may settle in several states, and this is the lowest that a search found in this cell.", "The ground state's Fermi level lies about 0.2 eV above a gap of about 0.6 eV, with 2 electrons between them for every 22 atoms.", "The crystal comes out as a metal with its U, which suits insulators: a U favours moments, and an order of charges or orbitals that would open a gap can be missed."]}, "run_times": {"this_property": ["r²SCAN+U+rVV10 single point with electric field gradients, 2 runs (22 atoms, spin-polarised): 41 s (392 k-points) and 67 s (196 k-points) on 16 vCPUs.", "r²SCAN+U+rVV10 single point (22 atoms, 200 k-points, spin-polarised): 36 s on 16 vCPUs (AMD EPYC).", "Together these used 38 vCPU-minutes."]}}